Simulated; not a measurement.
{"guest": "P", "face": "ZrSi₂(021)", "about": "P in place of Zr, from the face inwards. That bears on whether it gathers at the face of a growing film of ZrSi2, or is buried in it. The face was cut from the crystal with a = 3.70, b = 14.79, c = 3.67 Å, with Si outermost.", "method": "Plane-wave PAW DFT in VASP 6.6.1, with its usual datasets at 450 eV. rev-vdW-DF2 made the structures, from the proposals of the learned potential PET-MAD. RPBE, BEEF-vdW and r²SCAN+rVV10 are single points on those, with all lengths scaled to each one's own lattice. The face is an ideal one, in a small cell with no other defect, and energies are electronic unless they say otherwise. The slab is Zr16Si32, 12.2 Å thick with its lowest 16 atoms held, in a cell of 0.61 nm² by 25.7 Å. Its k-mesh is 3×3 for structures and 4×5 shifted for energies, which are extrapolated from a Gaussian smearing of 0.2 eV, and have a dipole correction. The slab's runs have no spin, and each state was tested for a magnet from one start in rev-vdW-DF2. Against rev-vdW-DF2's, lengths are +0.7% in RPBE, +0.0% in BEEF-vdW, -0.2% in r²SCAN+rVV10. The guest is counted from PH3 less 3/2 H2, in the gas, and the atom that it replaces from solid Zr, which needn't be in equilibrium with this compound.", "search": "One Zr atom was replaced in each of 3 of its planes. At each site, PET-MAD relaxed 32 starts up to 1.5 Å off the site, and DFT the lowest one or two that stayed within 2.4 Å of it and left the other atoms on theirs. Any structure in which whole planes of the film had slid was set aside, even if lower, since these values are for the unfaulted film. The guest may be lower between the atoms, on top of the face, or where a neighbour has filled the site, none of which is sought here, and nor is any barrier.", "known_errors": ["Our check against measurements, mostly quoted ones, had only lone atoms in pure metals, with no halogen and only two on a lattice site. It added the interstitials' zero-point energies. For the deepest H's energy against the enthalpy of solution in the bulk, in 14 cases (H), rev-vdW-DF2 was off by a mean 0.11 eV (24% of their mean size), and by 21% in the changes between them, which met our mark. The first figure is 42% in RPBE, 52% in BEEF-vdW and 23% in r²SCAN+rVV10. For the face's state against the deepest, beside the enthalpy of segregation, in 15 cases (C, S, Si and H), rev-vdW-DF2 was off by a mean 0.29 eV (23% of their mean size), and by 56% in the changes between them, which missed our mark. The first figure is 25% in RPBE, 25% in BEEF-vdW and 30% in r²SCAN+rVV10. Those on a lattice site were off by 0.70 eV (50%) and 0.75 eV (79%), against measurements that we had marked beforehand as weak.", "In random samples, the differences between a case's states and tops moved by a mean 0.01 eV (1% of their mean size) and at most 0.10 eV, in 174 cases, with two more k-points each way in rev-vdW-DF2. Lone atoms' formation energies then moved by a mean 0.01 eV (1% of their mean size) and at most 0.14 eV, in 171 cases. The Bader charges' grid wasn't tested.", "Our DFT code, a second code with its own datasets, differed on the energies between states and tops by a mean 0.02 eV (1% of their mean size) and at most 0.14 eV, in 122 cases, and in r²SCAN+rVV10 by a mean 0.02 eV (1% of their mean size) and at most 0.15 eV, in 122 cases. It didn't repeat the formation energies.", "On lattice sites, a larger slab moved those differences in rev-vdW-DF2 by a mean 0.11 eV (13% of their mean size) and at most 0.53 eV, in 18 cases, and the formation energies by a mean 0.09 eV (5% of their mean size) and at most 0.59 eV, in 20 cases.", "Between the atoms, a larger slab moved those differences in rev-vdW-DF2 by a mean 0.08 eV (4% of their mean size) and at most 0.37 eV, in 9 cases, and the formation energies by a mean 0.05 eV (4% of their mean size) and at most 0.20 eV, in 9 cases.", "With three times the starts, on the same potential, 1 of 119 states and 1 of 15 tops were new or over 0.05 eV lower."], "sites": [{"site_under_the_outermost_atoms_Å": 1.1, "the_guest_lies": "beside or over the vacancy, rather than in it", "formation_energy_eV": {"rev-vdW-DF2": 2.87, "RPBE": 3.31, "BEEF-vdW": 3.07, "r²SCAN+rVV10": 3.38, "range": "0.51 eV, 16% of their mean size", "signs": "agree"}, "energy_over_that_at_4.6_Å_eV": {"rev-vdW-DF2": -0.87, "RPBE": -0.82, "BEEF-vdW": -0.89, "r²SCAN+rVV10": -0.9, "range": "0.08 eV, 9% of their mean size", "signs": "agree"}, "in_rev-vdW-DF2": {"move_off_the_site_Å": 0.99, "height_over_the_clean_face's_outermost_atoms_Å": -1.12, "nearest_neighbours_Å": {"Si": [2.26, 2.35, 2.39, 2.46, 2.54]}, "bader_charge_e": -1.2, "largest_move_of_a_film_atom_Å": 1.16, "it_and_its_neighbours_Å": "P 0.00 0.00 -1.12; Si -2.08 -0.40 -0.31; Si -0.73 -2.07 -1.97; Si 2.12 -0.44 -0.10; Si -1.51 1.77 -1.90; Si -0.09 0.10 -3.65"}}, {"site_under_the_outermost_atoms_Å": 4.3, "the_guest_lies": "beside or over the vacancy, rather than in it", "formation_energy_eV": {"rev-vdW-DF2": 3.87, "RPBE": 4.27, "BEEF-vdW": 4.1, "r²SCAN+rVV10": 4.44, "range": "0.57 eV, 14% of their mean size", "signs": "agree"}, "energy_over_that_at_4.6_Å_eV": {"rev-vdW-DF2": 0.14, "RPBE": 0.15, "BEEF-vdW": 0.14, "r²SCAN+rVV10": 0.16, "range": "0.02 eV, 14% of their mean size", "signs": "agree"}, "in_rev-vdW-DF2": {"move_off_the_site_Å": 0.91, "height_over_the_clean_face's_outermost_atoms_Å": -3.75, "nearest_neighbours_Å": {"Si": [2.27, 2.39, 2.4, 2.7, 2.72], "Zr": [2.78]}, "bader_charge_e": -0.94, "largest_move_of_a_film_atom_Å": 0.24, "it_and_its_neighbours_Å": "P 0.00 0.00 -3.75; Si -2.21 -0.48 -3.58; Si 1.09 -1.61 -2.36; Si 0.30 1.94 -2.38; Si -0.78 -2.08 -5.30; Si -1.58 1.58 -5.30; Zr -0.88 -0.18 -1.12"}}, {"site_under_the_outermost_atoms_Å": 4.6, "the_guest_lies": "beside or over the vacancy, rather than in it", "formation_energy_eV": {"rev-vdW-DF2": 3.73, "RPBE": 4.12, "BEEF-vdW": 3.96, "r²SCAN+rVV10": 4.28, "range": "0.55 eV, 14% of their mean size", "signs": "agree"}, "in_rev-vdW-DF2": {"move_off_the_site_Å": 0.84, "height_over_the_clean_face's_outermost_atoms_Å": -4.07, "nearest_neighbours_Å": {"Si": [2.39, 2.41, 2.42, 2.47, 2.81, 2.83]}, "bader_charge_e": -0.91, "largest_move_of_a_film_atom_Å": 0.23, "it_and_its_neighbours_Å": "P 0.00 0.00 -4.07; Si 0.89 2.17 -3.60; Si 1.71 -1.63 -3.62; Si 0.45 0.08 -1.69; Si 2.07 0.43 -5.34; Si -2.41 1.23 -3.29; Si -1.62 -2.19 -3.29"}}], "doubts": ["Some of these results are doubtful; see the notes after them."], "notes_on_the_results": {"doubts": ["The state at 1.1 Å has a whole plane of the film shifted sideways by 0.3 Å, so its energy may depend on the slab's size.", "The state at 1.1 Å isn't the lowest that was found. A structure with one of the film's atoms moved by over 1.5 Å lies 0.59 eV lower, in rev-vdW-DF2 on the structures' mesh, and such structures weren't sought for themselves.", "The state at 4.6 Å isn't the lowest that was found. A structure with one of the film's atoms moved by over 1.5 Å lies 0.27 eV lower, in rev-vdW-DF2 on the structures' mesh, and such structures weren't sought for themselves."]}, "run_times": ["rev-vdW-DF2 single points on a crystal at several volumes in VASP, 2 runs (2 to 6 atoms): 289 to 877 s each on 16 vCPUs (AMD EPYC, Intel Xeon).", "RPBE single points on a crystal at several volumes in VASP, 2 runs (2 to 6 atoms): 52 to 248 s each on 16 vCPUs (Intel Xeon).", "BEEF-vdW single points on a crystal at several volumes in VASP, 2 runs (2 to 6 atoms): 356 to 932 s each on 16 vCPUs (Intel Xeon).", "r²SCAN+rVV10 single points on a crystal at several volumes in VASP, 2 runs (2 to 6 atoms): 272 to 2,069 s each on 16 vCPUs (AMD EPYC).", "a search with the learned potential PET-MAD, 4 runs (48 atoms): 33 to 47 s each on 16 vCPUs (AMD EPYC, Intel Xeon).", "rev-vdW-DF2 relaxation of a slab in VASP, with the learned potential PET-MAD choosing the steps, 9 runs (48 atoms): 374 to 615 s each on 16 vCPUs (AMD EPYC, Intel Xeon).", "rev-vdW-DF2 single point on a slab in VASP, with Bader's charges by critic2, 5 runs (48 atoms): 431 to 556 s each on 16 vCPUs (AMD EPYC, Intel Xeon).", "RPBE, BEEF-vdW and r²SCAN+rVV10 single points on a slab in VASP, 4 runs (48 atoms): 1,363 to 2,728 s each on 16 vCPUs (AMD EPYC, Intel Xeon).", "rev-vdW-DF2 test for spin in VASP, 4 runs (48 atoms): 939 to 1,274 s each on 16 vCPUs (AMD EPYC, Intel Xeon).", "rev-vdW-DF2 relaxation of a molecule, and its single points in four functionals, in VASP, 2 runs (2 to 4 atoms): 132 to 197 s each on 16 vCPUs (AMD EPYC)."]}